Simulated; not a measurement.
{"formula": "Bi", "space_group": "Cmcm", "property": "relaxed structure and formation energy", "method": {"name": "r²SCAN+rVV10", "program": "dft", "known_error": "On layered crystals in our tests, it missed measured formation enthalpies by 0.08 eV per atom and volumes by 1.9% on average. Its competing phases and elements may have used any of our builds. Put on one zero, their energies agreed within 0.13 meV per atom in nine of ten, but about one magnetic run in fifty ended in another state."}, "notes": ["The values with spin–orbit coupling rest on a further run, with no atom moved. All the others leave it out.", "The hull is built from a list of measured and predicted phases of these elements, in the same method. Most of those were relaxed by a learned potential and then loosely by DFT, which in a few left the potential's cell as it was.", "Without spin–orbit coupling, which lowers free atoms of Tl, Pb, Bi and Po, the cohesive energy is too high.", "A label such as Bi1 counts that element's sites, in the structure's order.", "The formation energy is relative to rhombohedral Bi."], "structure": {"cell": {"a": 4.546, "b": 12.866, "c": 4.603}, "sites": [["Bi", "4c", 0, 0.1166, 0.25], ["Bi", "4c", 0, 0.354, 0.25]], "relaxed_in": "r²SCAN+rVV10", "before_relaxation": {"source": "a calculated one from the Open Quantum Materials Database", "space_group": "Cmcm", "cell": {"a": 4.428, "b": 12.47, "c": 4.778}, "sites": [["Bi", "4c", 0, 0.1093, 0.25], ["Bi", "4c", 0, 0.3569, 0.25]]}}, "values": {"formation_energy_eV_per_atom": 0.075, "energy_above_hull_meV_per_atom": 75, "cohesive_energy_eV_per_atom": 2.47, "band_gap_eV": 0.0, "states_at_fermi_level_per_eV_per_atom": null, "unenhanced_sommerfeld_coefficient_mJ_per_K2_per_mol_of_atoms": null, "density_g_per_cm3": 10.31, "volume_Å3_per_atom": 33.66, "magnetic_order": "none", "formation_energy_with_spin_orbit_eV_per_atom": 0.081, "band_gap_with_spin_orbit_eV": 0.0, "states_at_fermi_level_with_spin_orbit_per_eV_per_atom": null, "dimensions_of_bonding": 2, "is_polar": false, "nearest_neighbours_Å": {"Bi–Bi": 3.05}, "neighbours": {"Bi1": "5 Bi (1 at 3.05 and 4 at 3.26 Å)", "Bi2": "5 Bi (1 at 3.05 and 4 at 3.26 Å) [square pyramid]"}}, "measured": ["Measured on Bi (phase not stated): band gap 0.8 eV (monolayer, planar honeycomb bonded to SiC(0001), topologically nontrivial gap).", "Measured on Bi (R-3m): cohesive energy 2.17 eV per atom (heat of sublimation).", "Measured on Bi (R-3m): cohesive energy 2.15 eV per atom (0 K).", "Measured on Bi (rhombohedral, R-3m): cohesive energy 2.18 eV per atom.", "Measured on Bi (phase not stated): density 9.8 g/cm³ (solid phase).", "Measured on Bi (native bismuth, R-3m): density 9.8 g/cm³.", "Measured on Bi (R-3m): density 9747 kg/m³, or 9.747 g/cm³ (293 K).", "Measured on Bi (R-3m): volume 35.38 Å³/atom (diffraction).", "Measured on Bi (R-3m): volume 35.07 Å³/atom (78 K, diffraction)."], "notes_on_the_results": {"notes": ["DFT reaches this structure both by itself and after a learned potential has taken the relaxation's first steps. No distortion of lower symmetry was looked for, except any that an order of spins or orbitals brings, so the crystal may be unstable against one.", "The strongest bonds, judged by their lengths, form layers, and the shortest contact between those is Bi–Bi at 3.78 Å.", "Another structure of this formula, a measured one (COD 9009658) in space group R-3m, lies 75 meV per atom below the crystal. That structure has a formation energy of 0.000 eV per atom and 35.3 Å³ per atom, and is listed with 2 atoms in its primitive cell. On its own mesh of k-points, that structure's gap is zero in r²SCAN+rVV10.", "No moments survive from a start with parallel spins. The first, coarse run had moments, which died in the relaxation.", "No value is given for the states at the Fermi level or the Sommerfeld coefficient, since the k-mesh may be too coarse for them."]}, "run_times": {"relaxation_and_ground_state": ["The learned potential PET-MAD, first guess at the structure, which DFT may not use (4 atoms): 12 s on 4 vCPUs (AMD EPYC).", "r²SCAN+rVV10 single point, 2 runs (4 atoms, spin-polarised): 16 s (72 k-points) and 20 s (75 k-points) on 4 vCPUs (Intel Xeon).", "r²SCAN+rVV10 relaxation, 3 runs (4 atoms): from 25 s to 29 s (both of those: 256 k-points, spin-polarised, 13 steps) on 16 vCPUs (Intel Xeon), summing to 80 s.", "r²SCAN+rVV10 relaxation, 3 runs (4 atoms): from 9 s (120 k-points, 5 steps) to 34 s (270 k-points, 13 steps) on 4 vCPUs (Intel Xeon), summing to 54 s.", "r²SCAN+rVV10 single point with band energies (4 atoms, 324 k-points, bands at 286 k-points): 6 s on 16 vCPUs (Intel Xeon).", "r²SCAN+rVV10 single point with density of states (4 atoms, 972 k-points): 14 s on 16 vCPUs (Intel Xeon).", "r²SCAN+rVV10+SOC single point with density of states (4 atoms, 972 k-points): 31 s on 16 vCPUs (Intel Xeon).", "Together these used 42 vCPU-minutes."]}}